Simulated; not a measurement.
{"material": "amorphous Ta₂O₅", "defect": "S in place of O", "method": "These results are calculated by density functional theory, in the hybrid HSE06 unless a key names another functional. The film is modelled by 6 periodic cells, with no surface, which were chosen from 8 for a low energy and a wide gap. First the learned potential PET-MAD-S 1.6 quenched them from the melt at about 70 K/ps, with springs to keep hot anions from pairing. r²SCAN then aged each by keeping whichever of over 100 local disturbances lowered it, and r²SCAN+rVV10 relaxed it to zero stress. Plain r²SCAN then relaxed its atoms once more. Each site is a random O atom of a cell. The film only relaxes about the defect, and isn't melted or annealed with it, so an impurity that was there during growth may be bonded otherwise. Our plane-wave PAW DFT code relaxed each charge at fixed volume and spin, first in r²SCAN (500 eV) from distorted starts and from the neighbouring charges' structures, and then in HSE06 (450 eV) from the best of those, at Γ. Spin–orbit coupling and zero-point motion are left out. Charged cells have Kumagai and Oba's correction, and vertical levels that of Gake et al., both in our own code, with the film's dielectric constants from perturbation theory in r²SCAN, at Γ in one to three of its cells.", "known_error": "In our tests, mostly on vacancies, H and main-group guests in oxides and nitrides, a site's thermodynamic level in HSE06 moved by 0.05 eV in VASP at the same structures (root mean square), by 0.2 in a cell four times as large, and by 0.2 with 60% more starts, which moved a mean of six sites by 0.1. Most hardly moved, and a few by 1 eV or more. Those starts moved HSE06's vertical levels by 0.4 eV, and formation energies in both HSE06 and r²SCAN by 0.2, apart from two sites in Si₃N₄. Where we compared them, HSE06's gaps of such cells lay from about 1.5 eV under measured ones (SiO₂ and AlN) to about 1 over (Nb₂O₅), so whether a level near an edge is in a real film's gap isn't settled.", "check_against_measurements": "In HSE06, eleven vertical levels in amorphous oxides were 0.9 eV from measured absorption, photoemission and detrapping energies (root mean square), which misses our bar of 0.6, though an absorption also has the attraction that these leave out. The error in a change was 1.2 eV, against 2.1 for predicting none. HSE06's thermodynamic levels in two silicate glasses failed against redox potentials in melts: under 80% of pairs were in order, and changes were worse than predicting none. A melt compensates each charge and these cells don't, and the errors follow the defect's charge, by about 1 eV for each unit.", "definitions": "A level is the Fermi level at which two relaxed charges are equal in energy, whatever barrier lies between them. A vertical level keeps the atoms of its first charge, and has no attraction between electron and hole. Each method's edges are its own highest filled and lowest empty levels of the same cell with nothing added. They can be tail states, and they and the film's own traps can lie on the miscoordinated atoms that a fast quench leaves. U is the level at which a charge gains an electron less that at which it loses one. It is given only at sites where every carrier is on or beside the defect, so its mean needn't be the difference of the mean levels. A carrier counts as spread if under about half of it lies in a sphere of 15 atoms' volume. So small a cell can't hold a shallow, hydrogen-like state. A state with no unpaired electron is spin-restricted. Each method has its own state of each charge, which is the lowest that it found, except that one with a spread carrier has to be 0.7 eV lower to count, and one with a carrier trapped elsewhere 0.5 eV. Charges that weren't tried can be lower, as the film itself can trap further carriers. A bond is any contact within 0.45 Å of the covalent radii's sum that no third atom bridges at over 80°. Formation energies have the Fermi level at the method's own valence edge, and exchange atoms with orthorhombic S₈ and O₂ molecules. They leave out what the glass itself gained, where undoing the defect shows a gain. An atom's spin or share is that in its Voronoi cell.", "charges_tried": ["+2", "+1", "0", "−1"], "site": "3 of 6", "place_angstrom": [4.18, 1.59, 3.75], "bonds_of_the_O_that_was_there_in_r2scan": "Ta at 1.95, Ta at 1.98, Ta at 2.29 Å", "the_host_cells_atoms_by_number_of_bonds_in_r2scan": {"O": {"2": 53, "3": 22}, "Ta": {"5": 11, "6": 16, "7": 3}}, "structure_before_relaxing_made_from_the_r2scan_host": {"lattice_angstrom": [[11.624, -0.407, 0.183], [-0.397, 11.579, -0.076], [0.184, -0.077, 10.814]], "positions_angstrom": {"O1": [2.91, 5.74, 5.23], "O2": [9.47, 3.87, 9.41], "O3": [9.46, 6.57, 5.04], "O4": [4.05, 11.35, 11.11], "O5": [1.87, 8.79, 4.01], "O6": [4.8, 4.68, 3.79], "O7": [8.58, 9.22, 6.25], "O8": [9.9, 10.97, 2.96], "O9": [0.18, 5.49, 5.6], "O10": [2.19, 9.93, 1.69], "O11": [-0.23, 8.32, 6.18], "O12": [9.39, 3.57, 1.46], "O13": [-0.16, 4.14, 3.32], "O14": [2.23, 11.22, 5.72], "O15": [3.24, 1.93, 1.43], "O16": [4.48, 6.99, 6.96], "O17": [4.44, 8.81, 9.88], "O18": [5.48, 8.97, 5.09], "O19": [1.56, 3.87, 1.14], "O20": [4.92, 6.21, 9.63], "O21": [5.24, 0.93, 8.6], "O22": [9.74, 9.31, 0.92], "O23": [8.48, 1.84, 3.33], "O24": [10.16, 2.31, 7.24], "O25": [7.59, 8.34, 3.46], "O26": [10.09, -0.37, 7.92], "O27": [4.41, 3.44, 9.27], "O28": [1.49, 6.33, 2.96], "O29": [11.2, 1.51, 1.53], "O30": [-0.09, 6.08, 8.19], "O31": [5.13, 4.33, 6.66], "O32": [-0.27, 8.4, 2.58], "O33": [5.94, 2.55, 2.35], "O34": [7.23, 10.84, 2.43], "O35": [6.73, 3.68, 8.77], "O36": [1.76, 13.21, -1.05], "O37": [2.32, 7.27, 9.05], "O38": [6.88, 7.98, 7.79], "O39": [6.9, 8.16, 10.64], "O40": [7.65, 4.67, 3.51], "O41": [7.25, 4.02, 0.59], "O42": [9.58, 0.05, 10.85], "O43": [4.47, 10.83, 3.06], "O44": [11.07, 4.9, 0.4], "O45": [9.02, 6.4, 2.07], "O46": [0.69, 7.58, 11.17], "O47": [9.08, 4.74, 6.98], "O48": [2.39, 8.75, 6.8], "O49": [6.99, 10.84, 4.9], "O50": [8.37, 1.56, 9.04], "O51": [4.29, 4.05, 0.85], "O52": [3.9, 2.04, 6.41], "O53": [9.53, 7.35, 7.84], "O54": [-0.35, 10.74, 5.89], "O55": [5.95, 5.96, 11.87], "O56": [0.88, 0.93, 7.91], "O57": [3.18, -1.08, 8.9], "O58": [7.08, 11.04, 7.51], "O59": [3.07, 7.34, 1.13], "O60": [5.25, 8.53, 2.11], "O61": [0.72, -0.31, 0.19], "O62": [7.61, 5.75, 9.79], "O63": [0.04, 9.92, 8.49], "O64": [0.96, 2.04, 5.49], "O65": [4.92, 9.73, 7.63], "O66": [6.52, 6.42, 5.03], "O67": [2.02, 0.41, 3.39], "O68": [6.92, -0.78, 10.13], "O69": [1.96, 4.55, 9.61], "O70": [7.03, 2.34, 6.74], "O71": [9.84, 0.5, 5.37], "O72": [8.9, 9.35, 9.11], "O73": [9.72, 6.78, 10.38], "O74": [2.49, 3.43, 3.85], "Ta75": [10.29, 7.63, 1.27], "Ta76": [10.3, 11.22, 1.13], "Ta77": [0.98, 6.12, 9.67], "Ta78": [8.75, 0.09, 3.91], "Ta79": [5.81, 4.73, 10.26], "Ta80": [4.82, 5.68, 5.52], "Ta81": [10.14, 9.24, 7.38], "Ta82": [10.43, 6.03, 6.7], "Ta83": [1.26, 9.54, 5.57], "Ta84": [11.37, 3.35, 1.74], "Ta85": [1.44, 5.05, 4.26], "Ta86": [9.15, 4.9, 10.83], "Ta87": [5.32, 2.56, 7.62], "Ta88": [5.12, -0.74, 9.55], "Ta89": [1.64, 8.18, 2.1], "Ta90": [2.95, 3.08, 10.59], "Ta91": [7.98, 7.63, 9.27], "Ta92": [4.91, 7.6, 0.51], "Ta93": [6.03, 9.7, 3.36], "Ta94": [8.53, -0.27, 9.2], "Ta95": [7.65, 3.27, 2.39], "Ta96": [1.54, -0.26, 9.19], "Ta97": [6.67, 9.5, 6.53], "Ta98": [4.18, 3.25, 2.73], "Ta99": [2.67, 1.37, 5.02], "Ta100": [3.47, 0.06, 2.2], "Ta101": [11.16, 0.83, 6.7], "Ta102": [8.04, 6.6, 3.88], "Ta103": [8.47, 3.08, 7.84], "Ta104": [3.69, 8.22, 8.07], "S105": [4.18, 1.59, 3.75]}}, "gap_in_hse06_ev": 4.79, "gap_in_r2scan_ev": 3.71, "levels": [{"charges": "+2/+1", "above_valence_edge_in_hse06_ev": 3.18, "below_conduction_edge_in_hse06_ev": 1.61, "above_valence_edge_in_r2scan_ev": 2.27}, {"charges": "+1/0", "above_valence_edge_in_hse06_ev": 2.14, "below_conduction_edge_in_hse06_ev": 2.65, "above_valence_edge_in_r2scan_ev": 1.46}, {"charges": "0/−1", "above_valence_edge_in_hse06_ev": 4.55, "below_conduction_edge_in_hse06_ev": 0.24, "above_valence_edge_in_r2scan_ev": 3.77, "notes_on_hse06": ["Here the spin changes on the atoms beside the S, and hardly on the S itself."]}, {"charges": "+2/0", "above_valence_edge_in_hse06_ev": 2.66, "below_conduction_edge_in_hse06_ev": 2.13, "above_valence_edge_in_r2scan_ev": 1.86}], "vertical_levels": [{"from_charge": "+1", "to_charge": "+2", "above_valence_edge_in_hse06_ev": 0.43, "below_conduction_edge_in_hse06_ev": 4.36}, {"from_charge": "+1", "to_charge": "0", "above_valence_edge_in_hse06_ev": 3.6, "below_conduction_edge_in_hse06_ev": 1.19}, {"from_charge": "0", "to_charge": "+1", "above_valence_edge_in_hse06_ev": 0.54, "below_conduction_edge_in_hse06_ev": 4.25}, {"from_charge": "−1", "to_charge": "0", "above_valence_edge_in_hse06_ev": 3.7, "below_conduction_edge_in_hse06_ev": 1.09}], "u_by_charge_in_hse06_ev": {"+1": -1.04, "0": 2.41}, "states_in_hse06": [{"charge": "+2", "unpaired_electrons": 0, "carriers": "on or beside the defect", "lowest_of_the_charges_tried_at_fermi_levels": "below 2.66 eV", "formation_energy_in_r2scan_ev": -0.11, "correction_included_in_hse06_ev": 0.39, "bonds_of_the_added_S": "O at 1.72, Ta at 2.59 Å", "new_bonds_between_anions": ["O52–S105 at 1.72 Å"], "unpaired_electrons_tried_in_either_method": [0, 2], "starts": {"HSE06": 1, "r²SCAN": 16}, "largest_force_ev_per_angstrom": 0.036, "relaxed_positions_of_atoms_that_moved_over_0.15_angstrom": {"O1": [2.84, 5.56, 5.36], "O4": [4.03, 11.32, 10.77], "O6": [4.68, 4.97, 3.67], "O9": [0.13, 5.58, 5.48], "O14": [2.11, 11.21, 5.59], "O15": [3.46, 1.94, 1.38], "O17": [4.51, 8.85, 9.72], "O21": [5.14, 1.01, 8.4], "O34": [7.38, 10.77, 2.45], "O43": [4.6, 11.06, 2.78], "O48": [2.26, 8.73, 6.73], "O51": [4.26, 4.2, 0.89], "O52": [4.04, 2.05, 6.08], "O57": [3.2, -1.16, 8.77], "O58": [6.81, 10.91, 7.75], "O60": [5.19, 8.68, 2.0], "O65": [4.79, 9.73, 7.41], "O67": [2.31, 0.56, 3.18], "O68": [6.89, -0.62, 10.26], "O70": [7.13, 2.42, 6.81], "Ta87": [5.49, 2.73, 7.71], "Ta88": [5.33, -0.73, 9.18], "Ta98": [4.19, 3.47, 2.74], "Ta99": [2.55, 1.3, 4.85], "Ta100": [3.59, -0.07, 1.78], "Ta103": [8.62, 3.08, 7.91], "Ta104": [3.54, 8.29, 8.06], "S105": [4.97, 1.91, 4.64]}}, {"charge": "+1", "unpaired_electrons": 1, "carriers": "on or beside the defect", "formation_energy_in_r2scan_ev": 2.16, "correction_included_in_hse06_ev": 0.14, "bonds_of_the_added_S": "Ta at 2.48, Ta at 2.53 Å", "atoms_with_most_spin": [{"atom": "S105", "spin": 0.69}, {"atom": "O52", "spin": 0.19, "from_the_added_atom_angstrom": 2.5, "bonds": "Ta at 1.97, Ta at 1.98 Å"}], "unpaired_electrons_tried_in_either_method": [1], "starts": {"HSE06": 1, "r²SCAN": 16}, "largest_force_ev_per_angstrom": 0.02, "relaxed_positions_of_atoms_that_moved_over_0.15_angstrom": {"O1": [2.89, 5.62, 5.33], "O4": [4.01, 11.33, 10.95], "O6": [4.75, 4.88, 3.68], "O15": [3.38, 1.92, 1.47], "O43": [4.58, 11.01, 2.89], "O52": [3.76, 2.16, 6.6], "O67": [2.39, 0.57, 3.44], "Ta88": [5.16, -0.74, 9.39], "Ta100": [3.51, -0.06, 2.0], "S105": [5.01, 1.77, 4.49]}}, {"charge": "0", "unpaired_electrons": 0, "lowest_of_the_charges_tried_at_fermi_levels": "above 2.66 eV and below 4.55 eV", "formation_energy_in_r2scan_ev": 3.61, "bonds_of_the_added_S": "Ta at 2.39, Ta at 2.44, Ta at 2.70 Å", "unpaired_electrons_tried_in_either_method": [0], "starts": {"HSE06": 1, "r²SCAN": 11}, "largest_force_ev_per_angstrom": 0.036, "relaxed_positions_of_atoms_that_moved_over_0.15_angstrom": {"O6": [4.74, 4.84, 3.65], "O31": [5.18, 4.23, 6.5], "O33": [5.92, 2.72, 2.11], "O43": [4.42, 10.58, 2.99], "O52": [3.73, 2.07, 6.64], "O60": [5.39, 8.37, 2.15], "O67": [2.17, 0.51, 3.47], "Ta99": [2.63, 1.34, 5.19], "S105": [4.8, 1.51, 4.07]}}, {"charge": "−1", "unpaired_electrons": 1, "carriers": "on or beside the defect", "lowest_of_the_charges_tried_at_fermi_levels": "above 4.55 eV", "formation_energy_in_r2scan_ev": 7.38, "correction_included_in_hse06_ev": -0.02, "bonds_of_the_added_S": "Ta at 2.40, Ta at 2.42, Ta at 2.63 Å", "atoms_with_most_spin": [{"atom": "Ta98", "spin": 0.56, "from_the_added_atom_angstrom": 2.4, "bonds": "O at 1.89, O at 1.98, O at 2.08, O at 2.13, O at 2.13, S at 2.40 Å"}], "unpaired_electrons_tried_in_either_method": [1], "starts": {"HSE06": 1, "r²SCAN": 10}, "largest_force_ev_per_angstrom": 0.038, "relaxed_positions_of_atoms_that_moved_over_0.15_angstrom": {"O10": [2.04, 9.99, 1.72], "O33": [5.96, 2.67, 2.05], "O43": [4.38, 10.47, 2.96], "O52": [3.75, 2.1, 6.56], "O59": [3.13, 7.47, 1.18], "O60": [5.44, 8.29, 2.15], "O67": [2.11, 0.56, 3.39], "S105": [4.83, 1.36, 4.03]}}]}